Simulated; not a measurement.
{"formula": "PbMnCl4", "space_group": "I4_1/amd", "property": "magnetic ground state among collinear orders", "method": {"name": "r²SCAN+U+rVV10 (U = 1.7 eV on Mn)", "program": "dft", "known_error": "On oxides and halides with a U in our tests, it told rightly whether a magnet has a net moment or is an antiferromagnet in 158 of 184, missed measured ordered moments by 0.3 μB on average, and gave an order to 10 of 11 that really have none. Its competing phases and elements may have used any of our builds. Put on one zero, their energies agreed within 0.13 meV per atom in nine of ten, but about one magnetic run in fifty ended in another state."}, "notes": ["The moments are spins alone, and a site's is that within a sphere whose radius is about 0.4 of its atom's shortest bond.", "The values with spin–orbit coupling rest on a further run, with no atom moved and the spins started along c. All the others leave it out.", "In our tests on five chlorides and bromides, the gap in r²SCAN with a U was up to 1.5 eV too narrow.", "With spin–orbit coupling a gap in r²SCAN+U+rVV10 is usually too narrow, so it needn't be nearer the real one than the gap without."], "caution": "Some of these results are doubtful; see the notes after them.", "values": {"magnetic_order": "antiferromagnetic", "kind_of_order_is_decided_in_this_method": true, "net_moment_μB_per_formula_unit": 0.0, "site_moments_μB": {"Mn": [4.32, -4.32]}, "with_spin_orbit": {"sizes_of_spin_moments_μB": {"Mn": 4.31}}, "without_it_on_the_same_k_points": {"sizes_of_spin_moments_μB": {"Mn": 4.32}}, "list_of_orders": [{"order": "the ground state's order (spins opposed in 1/4 of the Mn–Mn pairs at 5.06 Å)", "energy_meV_per_magnetic_atom": -1.4}, {"order": "spins opposed in 3/4 of the Mn–Mn pairs at 5.06 Å", "energy_meV_per_magnetic_atom": -1.3}, {"order": "spins opposed in all of the Mn–Mn pairs at 5.06 Å", "energy_meV_per_magnetic_atom": -0.8}, {"order": "spins opposed in half of the Mn–Mn pairs at 5.06 Å", "energy_meV_per_magnetic_atom": -0.7}, {"order": "parallel spins", "energy_meV_per_magnetic_atom": 0}]}, "structure": {"origin_choice": 2, "cell": {"a": 9.199, "c": 8.402}, "sites": [["Pb", "4a", 0, 0.75, 0.125], ["Mn", "4b", 0, 0.25, 0.375], ["Cl", "16h", 0, 0.0627, 0.1842]], "relaxed_in": "r²SCAN+U+rVV10 (U = 1.7 eV on Mn)", "starting_structure": "a calculated one from the Alexandria database"}, "ground_state": {"method": "r²SCAN+U+rVV10", "program": "dft", "energy_above_hull_meV_per_atom": 93}, "notes_on_the_results": {"notes": ["By their coarse meshes of k-points, the list's energies can be several meV off.", "Spins are opposed in 1/4 of the Mn–Mn pairs at 5.06 Å. The spins form (101) layers 1.6 to 4.7 Å apart, two up and two down.", "This is the lowest state found from five collinear starts. The list's distances and energies, per Mn, are from rougher runs with fewer k-points, on the structure relaxed from parallel spins. With the full k-points, and relaxed only where that promised a gain, this state lies 1.4 meV per Mn below parallel spins. Relaxing this order promised next to no gain, so its structure is the one to which the parallel start relaxed."]}}